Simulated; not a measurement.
{"formula": "Ca8CuGa2", "space_group": "C2/m", "property": "plasma frequency and Fermi velocity", "method": {"name": "r²SCAN", "program": "The DFT code and BoltzTraP2 26.3.1", "known_error": "In our tests on 28 metals, its plasma frequencies missed the measured ones by 13% in the median and were mostly too high, most of all in the magnets Fe and FeSn, at 1.7 and 2.6 times the measured."}, "notes": ["BoltzTraP2 interpolated the bands from 1403 irreducible k-points. The sums over the Fermi surface are at 300 K, without spin–orbit coupling. The plasma frequency is Drude's, unscreened. All electrons are taken to have one mean free path λ, which isn't calculated. Correlations that make electrons heavier are left out."], "values": {"plasma_frequency_eV": 1.8, "rms_fermi_velocity_1e5_m_per_s": 2.42, "resistivity_times_mean_free_path_1e-16_ohm_m2": 41.4, "lowest_plasma_frequency_eV": 1.47, "highest_plasma_frequency_eV": 2.01, "resistivity_times_mean_free_path_along_best_axis_1e-16_ohm_m2": 35.5, "resistivity_times_mean_free_path_along_worst_axis_1e-16_ohm_m2": 57.9}, "structure": {"cell": {"a": 18.745, "b": 5.201, "c": 7.254, "beta": 108.02}, "sites": [["Ca", "4i", 0.0963, 0, 0.4429], ["Ca", "4i", 0.1652, 0, 0.9604], ["Ca", "4i", 0.2936, 0, 0.6893], ["Ca", "4i", 0.4688, 0, 0.2057], ["Cu", "2a", 0, 0, 0], ["Ga", "4i", 0.3171, 0, 0.2925]], "relaxed_in": "r²SCAN", "starting_structure": "a calculated one from the Alexandria database"}, "ground_state": {"method": "r²SCAN", "program": "dft", "energy_above_hull_meV_per_atom": 42, "magnetic_order": "none"}, "notes_on_the_results": {"notes": ["The plasma frequency is 2.01 eV along b, 1.86 at 22° from [10−1] and 1.47 at 27° from [101], with a root mean square of 1.80. On their own k-mesh, these sums have 0.64 states per eV and atom at the Fermi level.", "The resistivity times λ is 35.5 × 10⁻¹⁶ Ω m² along b, 37.0 at 20° from [10−1] and 57.9 at 29° from [101], with a harmonic mean of 41.4."]}, "run_times": {"this_property": ["r²SCAN single point with band energies, 7 runs (11 atoms, 144 k-points): from 12 s (bands at 70 k-points) to 51 s (bands at 1,403 k-points) on 16 vCPUs, summing to 3.1 min.", "BoltzTraP2, band interpolation and Boltzmann transport, 4 runs (11 atoms, 7 bands): from 2 s (70 irreducible k-points) to 9 s (1,403 irreducible k-points) on 4 vCPUs (AMD EPYC), summing to 16 s.", "Together these used 51 vCPU-minutes."]}}